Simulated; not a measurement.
{"film": "Mo", "face": "Mo(110)", "precursor": "MoBr4", "co_reactants": ["Al(CH3)3"], "about": "A calculated cycle of thermal atomic layer deposition (ALD), in growth on one face of the film itself, so it says nothing of nucleation on another material. Its values are calculated, and use a measurement only where they say so. The precursor and the process may never have been tried, and volatility wasn't calculated. * marks an adsorbed species, (g) a gas and (s) a solid. Formulas show which atoms are joined, and no multiple bonds.", "caveat": "In rev-vdW-DF2's tests of this slab with Cl, CO and an adatom, a finer k-mesh than the energies' moved an energy of adsorption by up to 0.03 eV (1.5%), a wider cell (where the site was the same) by 0.02 eV (0.8%), and more held layers by 0.02 eV (0.9%), where the percentages are of those energies' mean size.", "series": ["Thermal ALD on Mo(110) with Al(CH3)3, in which the metal's precursor changes", "Thermal ALD on Mo(110) from MoBr4, in which the co-reactant changes", "Thermal ALD from MoBr4 and Al(CH3)3, in which the film or its face changes"], "conditions": "MoBr4 at 10 Pa for 2 s, then Al(CH3)3 at 100 Pa for 10 s, each followed by 5 s in vacuum. Single Al(CH3)3 units are in equilibrium with larger molecules, which are taken to land as such units with no barrier.", "method": {"slab": "The slab was cut from the crystal at rev-vdW-DF2's lattice (a = 3.149 Å), and is 6.7 Å thick, with its lowest 50% of atoms held.", "dft": "Plane-wave PAW DFT in our DFT code. Each adsorbed fragment and each step was calculated alone on a slab about 11 to 14 Å wide. Learned potentials proposed poses and paths, and rev-vdW-DF2 gave the structures and the adsorbates' harmonic vibrations. r²SCAN+rVV10, optB88-vdW and RPBE are single points on those. optB88-vdW is close kin to rev-vdW-DF2, so their agreement shows little. RPBE has no dispersion, and can leave a molecule unbound on those structures, which acts as a false barrier to its landing, so its kinetics means little for bulky precursors.", "network": "The steps were listed by rule: the loss of each ligand, the scissions of small fragments, chosen transfers of H and of ligands, and the ways to volatile products. A step outside that list may be faster. A metal complex or silane that any of our cycles doses is taken only in the pose in which it lands, even where a step makes it on the face. Some have a form that is lower by 0.2 to about 2 eV, so such a step can be far too slow. No step here joins C* to C2*, which can matter. The co-reactant by itself runs on all this cycle's steps, which depend on the precursor's ligands, so its own deposit, and whether growth counts as self-limited, can differ greatly between cycles on one face.", "rates": "Harmonic transition-state theory, on the adsorbates' own modes less a saddle's lowest, with those under 50 cm⁻¹ raised to that, and ideal gases with their full entropy. There's no tunnelling, and equivalent paths count once. Diffusion and a molecule's landing in its adsorbed state are assumed to have no barrier. An atom joins or leaves a solid, with no barrier, as a bare adatom. On a flat face a lone one usually lies well above the solid, so the last ligand may leave more easily at a real step or island. A metal atom can also do so with one of the face's O, as at a kink, and in a further run with one halogen. Either can give etching, which may or may not be real. Where DFT's layers of a compound film's own elements, or of Al or Zn, gather into islands, atoms also pass straight between those and the solids, which can speed etching as well as growth, though a step's values are a lone adatom's. Other atoms first have to leave theirs.", "simulation": "Our own mean-field rate equations, with 15 sites a nm² and nothing fitted to measurements, ran from the clean face for up to 100 cycles. Residues can go on building up for thousands, so even a growth that isn't marked as still changing may later fall, or stop. By-products never return, one with a metal, Si or B but no C or H leaves no faster than its vapour pressure in that functional allows (where it isn't also a reactant, and the calculated solids and 100 Pa of O2 can make it up; RPBE's is often many powers of ten above the others', and can give false etching), and the face keeps its structure. In a cycle, residues stay on top and block the face, and a solid that their chemical potentials favour is only noted. The precursor was also run by itself, on the steps that all its cycles on this face share, and once more with its metal's carbides, nitrides, oxides and phosphides free to grow and one atomic layer of the film within reach. Any carbon of its own can also become graphite, with no barrier, in a third such run, and in no other. In those three its own O, and its N except on a nitride, are crowded as its other fragments are. No other solid has a surface of its own, so the model can miss the growth of an oxide that ends a real window. The cycles ended sooner only where they repeated exactly, or were very slow to integrate. Any others are marked as still changing if their deposit varied by over 5% plus 0.005 atoms a nm² in the last 30, unless they swing. A swing's mean can depend on the time steps. Bare foreign adatoms that are under 1e-20 a site name no solid, unless the face also holds islands of them, or bare carbon chains.", "crowding": "A fragment's binding weakens as in DFT's layers of it, or of one with the same two or more atoms other than H, and steeply beyond the densest, which a small cell can make too sharp for a large ligand. Any other, and NH3, is raised by the layer's spreading pressure times its van der Waals footprint, and if it's volatile by at most its binding. Any attraction in DFT's layers is left out, unless single atoms gather into islands. A gas with a calculated vapour pressure counts as volatile above 1e-4 Pa, a sharp switch that can itself start or stop the growth. Only this cycle's own layers lend their curves, so another cycle on this face may crowd the same fragment differently. A molecule that may lie on top of the layer takes almost no room, so one that evaporates slowly can pile up past a layer. A metal complex's saddle is raised as its reactants are, and any other by the mean of its two sides. There are no hydrogen bonds between unlike species, so NH3 and H2O are hindered too much. In 5678 of our rev-vdW-DF2 calculations of a fragment or a saddle in a layer of another, made after this rule was chosen, the mean rise was 0.52 eV, and 0.80 eV by this rule, whose mean error was 0.50 eV (77% of the rises' mean size). 40% of those layers were of O, CO, Cl or F, and 75% on pure metals. A full layer can jam, since a step's products need their whole size in it, which can give a false lack of growth. Growth can be very sensitive to those sizes: making one residue 7% smaller cut one cycle's a hundredfold, and giving fragments that differ only in H their own sizes, in place of one, moved some onsets by over 200 K, in several functionals alike. The model also assumes that H crowds only H, that bare metal atoms crowd only each other, that a co-reactant's own O, N, halogen, Si, B, Al or Zn species crowd only each other (but for O beside a halide or oxide precursor), and that all the rest crowd each other. In DFT's layers those groups do crowd each other. The assumption stands in for a real layer's defects and for reactions on top of it, so the groups' amounts can add up to more than a real face holds. One further run has a single group."}, "checks_against_measurements": ["This model missed our pass mark against published processes (70% of each outcome right, and temperatures within 50 K, better than guessing their median and 75% in order). So did an earlier version, whose cases guided its changes. It ran at its own doses, on flat faces, and is fitted to no case, but wasn't built blind to any. Growth counted, self-limited or not, at any temperature that the paper tried, unless one foreign solid stayed favoured. The figures are rev-vdW-DF2's. Its new cases are too few for a pass. Of 6 processes that grew the metal, it grew it in 3, but all of those are just old cases with one more dose. In 6 that grew an oxide or a nitride, it grew no metal, but nothing else either. For 7 precursors, its temperatures of decomposition were a mean 219 K from the published ones (42% of the absolute temperature; +162 K with its sign), or 120 K (23%; +40 K) if their carbon can become graphite, against 85 K for guessing their median. Many of the published ones are only upper bounds, and one is disputed. On the old cases, which are no test of the changes, it grew the metal in 19 of the 24 that did (RPBE in 4, and rev-vdW-DF2 in 2 if every adsorbate crowds every other), and wrongly in 3 of the 11 that didn't. It was off by 78 K (16%; +58 K) in 18 lowest reported temperatures of growth, against 47 K for guessing, and by 267 K (50%; +255 K) in 8 of decomposition, or 126 K (24%; +37 K) with graphite, against 86 K. Temperatures outside 50 to 650 °C count as those ends, and without graphite 9 of the 15 precursors didn't decompose below 650 °C. Most of the processes that grew the metal burn the ligands of Ru, Rh or Ir, and none confirms the model's growth from a chloride, or of a silicide or an aluminide.", "Against the tabulated enthalpies of 26 whole reactions of 12 precursors (halides, carbonyls and RuO₄), for each molecule of precursor, the mean absolute error was 1.57 eV (47% of the mean size) in rev-vdW-DF2, 1.59 (47%) in r²SCAN+rVV10, 1.94 (57%) in optB88-vdW and 1.76 (52%) in RPBE. Every one was too far uphill in every method, so the methods' spread doesn't show this error. VASP repeated three of them in all but RPBE, and was a further 0.05 to 0.36 eV uphill (2% to 13% of the error). In rev-vdW-DF2, 93 differences between them of over 0.3 eV (5.1 on average) were 15% off, and 95% had the right sign. So rev-vdW-DF2 missed our pass mark (0.5 eV and 15%). For 3 that burn two precursors' ligands, the mean absolute error was 5.53 eV (8.9% of the mean size) in rev-vdW-DF2, 4.46 (7.1%) in r²SCAN+rVV10, 5.67 (9.1%) in optB88-vdW and 4.88 (7.8%) in RPBE. So rev-vdW-DF2 missed our pass mark (the same).", "Against 15 barriers of small molecules on Ru, Rh, Ir and NiAl, derived from measurements (three are those of functionals that match molecular beams, one of them RPBE), the mean absolute error was 0.41 eV (46% of the mean size) in rev-vdW-DF2, 0.50 (55%) in r²SCAN+rVV10, 0.35 (39%) in optB88-vdW and 0.16 (18%) in RPBE. On average rev-vdW-DF2 put the 7 from the gas 0.56 eV (77%) too low, the 5 splittings on the surface 0.29 eV (31%) too low and the 3 recombinations 0.28 eV (22%) too high. In rev-vdW-DF2, 29 differences between them of over 0.2 eV (0.87 on average) were 58% off, and 86% had the right sign. So rev-vdW-DF2 missed our pass mark (0.2 eV and 25%, with differences under 50% off and 85% right in sign). RPBE met it. Trends between faces are barely tested. No measured case had a halogen, a precursor or a large ligand, or was on Mo or a silicide.", "Against 9 binding energies of H, O and small molecules on Ru, Rh and Ir, derived from measurements, the mean absolute error was 0.33 eV (29% of the mean size) in rev-vdW-DF2, 0.49 (43%) in r²SCAN+rVV10, 0.33 (29%) in optB88-vdW and 0.29 (25%) in RPBE. In rev-vdW-DF2, all of them were too strong. RPBE's error is mostly that of NH₃ and two alkanes, which it binds too weakly or not at all. In rev-vdW-DF2, 7 differences between them of over 0.2 eV (0.61 on average) were 25% off, and 100% had the right sign. So rev-vdW-DF2 missed our pass mark (0.2 eV and 25%, with differences under 50% off and 85% right in sign). Trends between faces are barely tested. No measured case had a halogen, a precursor or a large ligand, or was on Mo or a compound."], "this_network": {"fragments": 38, "steps": {"with a saddle": 32, "with no saddle on their lowest proposed path": 8, "with an estimated top": 14, "dropped, since a fragment of theirs falls apart by itself": 4, "left out for want of a value": 1}, "layers": 9, "left_out": ["AlBr* + H* → Al* + HBr*"]}, "how_steps_are_given": "Each functional's list is the reaction energy and the barrier (electronic, in eV), and log10 of the rate constant per second at 200, 300 and 400 °C. All are for the bare face, and count from reactants that lie apart, so crowding changes them. A rate is the constant times each reactant's coverage, and a landing's is for one site at its dose's pressure. The bonds and the prefactor are rev-vdW-DF2's, and the prefactor goes with the electronic barrier at 300 °C. The lists of fastest steps rank only scissions, chosen transfers and desorption, and not additions or most other reverse steps, which may be faster.", "cycle": {"simulation": "rev-vdW-DF2's at 400 °C", "outcome": "no growth of Mo, with solid C favoured", "route": "A closed route for one unit of film, which doesn't run at any useful rate. It's pieced together from the commonest steps in any of that simulation's cycles, with a preference for taking up a co-reactant and for ordinary by-products.", "net": {"reaction": "MoBr4(g) + 4/3 Al(CH3)3(g) → Mo(s) + 4/3 AlBr3(g) + C2H4(g) + 2 CH4(g)", "electronic energy, and free energy at 200, 300 and 400 °C with each gas at 1 bar, in eV": {"rev-vdW-DF2": [-3.49, -4.27, -4.43, -4.58], "r²SCAN+rVV10": [-3.23, -4.0, -4.16, -4.31], "optB88-vdW": [-3.29, -4.07, -4.23, -4.38], "RPBE": [-3.22, -4.0, -4.16, -4.31]}, "agreement": "The functionals agree on the sign at 300 °C, where they differ by up to 0.27 eV, or 6% of its mean size.", "by_other_methods": {"about": "Enthalpy at 298 K, partly from measurement. The gases and the solid's free atoms are in each method, in Gaussians, with rev-vdW-DF2's vibrations. The atoms condense by their elements' measured enthalpies of sublimation (CRC Handbook, 2000), and a compound forms from its elements in rev-vdW-DF2. It has no spin–orbit coupling, whose lowering of a heavy atom would put deposition further downhill. No rate or simulation uses it. Against the tabulated enthalpies of 12 reductions of gaseous halides and oxides by H₂, the mean absolute error was 0.46 eV (20% of the mean size) in ωB97M-V, 0.55 (23%) in ωB97M(2) and 0.35 (15%) in CCSD(T). So ωB97M-V missed our pass mark (0.5 eV and 15%). On the 26 reactions by which the slabs' methods were checked, the mean absolute error was 0.72 eV (21% of the mean size) in ωB97M-V, 0.85 (25%) in ωB97M(2) and 0.32 (9.4%) in CCSD(T). On the 3 that burn ligands, the mean absolute error was 1.68 eV (2.7% of the mean size) in ωB97M-V, 1.68 (2.7%) in ωB97M(2) and 0.32 (2.1%) in CCSD(T) (on the 1 that gave a value). No scored case had Rh or Ir.", "enthalpy_at_25_°C_eV": {"CCSD(T)": -4.58, "ωB97M-V": -4.52, "ωB97M(2)": -4.19}}}, "doses": [{"dose": "MoBr4", "sum": "MoBr4(g) + 4 Al(CH3)* → Mo(s) + 4 Al(CH3)Br*", "steps": [{"step": "MoBr4(g) → MoBr4*", "rev-vdW-DF2": [-6.38, 0.0, 3.6, 3.6, 3.5], "r²SCAN+rVV10": [-6.63, 0.0, 3.6, 3.6, 3.5], "optB88-vdW": [-6.23, 0.0, 3.6, 3.6, 3.5], "RPBE": [-4.08, 0.0, 3.6, 3.6, 3.5]}, {"step": "MoBr4* → MoBr2* + 2 Br*, with no saddle by assumption", "note": "Many starts of MoBr4* fell apart as they relaxed on the learned potential PET-MAD, so the simulation lets it split and rejoin with no saddle, beside any path that has one. DFT didn't test that.", "reaction_energy_eV": {"rev-vdW-DF2": -0.76, "r²SCAN+rVV10": -0.69, "optB88-vdW": -0.8, "RPBE": -1.07}}, {"step": "MoBr2* → MoBr* + Br*", "rev-vdW-DF2": [-0.09, 0.23, 10.0, 10.5, 10.8], "r²SCAN+rVV10": [-0.15, 0.16, 10.8, 11.1, 11.3], "optB88-vdW": [-0.06, 0.29, 9.4, 9.9, 10.3], "RPBE": [-0.02, 0.43, 7.9, 8.7, 9.3], "bonds_at_the_saddle": "Mo–Br 3.33 Å", "log10_prefactor": 12.5}, {"step": "MoBr* → Mo* + Br*", "note": "Its lowest proposed path had no saddle. Any further barrier is the height of a pose on that path over the lowest one.", "rev-vdW-DF2": [-0.31, 0.0, 13.0, 13.1, 13.1], "r²SCAN+rVV10": [-0.32, 0.0, 13.0, 13.1, 13.1], "optB88-vdW": [-0.29, 0.0, 13.0, 13.1, 13.1], "RPBE": [-0.22, 0.0, 12.9, 12.8, 12.7], "log10_prefactor": 13.1}, {"step": "Al(CH3)* + Br* → Al(CH3)Br*", "times": "4", "rev-vdW-DF2": [0.31, 0.31, 8.9, 9.5, 9.9], "r²SCAN+rVV10": [0.33, 0.33, 8.7, 9.3, 9.7], "optB88-vdW": [0.31, 0.31, 9.0, 9.5, 9.9], "RPBE": [0.36, 0.36, 8.4, 9.1, 9.6], "bonds_at_the_saddle": "Al–Br 3.34 Å", "log10_prefactor": 12.2}, {"step": "Mo* → Mo(s)", "reaction_energy_eV": {"rev-vdW-DF2": -1.12, "r²SCAN+rVV10": -1.18, "optB88-vdW": -1.03, "RPBE": -0.99}}]}, {"dose": "Al(CH3)3", "sum": "4/3 Al(CH3)3(g) + 4 Al(CH3)Br* → 4/3 AlBr3(g) + 4 Al(CH3)* + C2H4(g) + 2 CH4(g)", "steps": [{"step": "Al(CH3)3(g) → Al(CH3)3*", "times": "4/3", "rev-vdW-DF2": [-1.86, 0.0, 5.0, 4.9, 4.9], "r²SCAN+rVV10": [-2.17, 0.0, 5.0, 4.9, 4.9], "optB88-vdW": [-1.77, 0.0, 5.0, 4.9, 4.9], "RPBE": [-0.57, 0.0, 4.7, 3.7, 3.1]}, {"step": "Al(CH3)3* → Al(CH3)2* + CH3*", "times": "4/3", "note": "Its lowest proposed path had no saddle. Any further barrier is the height of a pose on that path over the lowest one.", "rev-vdW-DF2": [-0.53, 0.0, 13.0, 13.1, 13.1], "r²SCAN+rVV10": [-0.52, 0.0, 13.0, 13.1, 13.1], "optB88-vdW": [-0.49, 0.0, 13.0, 13.1, 13.1], "RPBE": [-0.64, 0.0, 13.0, 13.1, 13.1], "log10_prefactor": 13.1}, {"step": "Al(CH3)2* → Al(CH3)* + CH3*", "times": "4/3", "note": "Its lowest proposed path had no saddle. Any further barrier is the height of a pose on that path over the lowest one.", "rev-vdW-DF2": [-0.7, 0.0, 13.0, 12.9, 12.8], "r²SCAN+rVV10": [-0.75, 0.0, 13.0, 13.1, 13.1], "optB88-vdW": [-0.63, 0.05, 12.1, 12.1, 12.1], "RPBE": [-0.6, 0.11, 11.5, 11.6, 11.6], "log10_prefactor": 12.9}, {"step": "Al(CH3)Br* → Al(CH3)* + Br*", "times": "4", "rev-vdW-DF2": [-0.31, 0.0, 12.3, 12.3, 12.3], "r²SCAN+rVV10": [-0.33, 0.01, 12.2, 12.2, 12.2], "optB88-vdW": [-0.31, 0.0, 12.3, 12.3, 12.3], "RPBE": [-0.36, 0.0, 12.3, 12.3, 12.3], "bonds_at_the_saddle": "Al–Br 3.34 Å", "log10_prefactor": 12.3}, {"step": "CH3* → CH2* + H*", "times": "2", "rev-vdW-DF2": [-0.24, 0.65, 7.5, 8.5, 9.2], "r²SCAN+rVV10": [-0.32, 0.68, 7.2, 8.2, 9.0], "optB88-vdW": [-0.21, 0.69, 7.1, 8.2, 8.9], "RPBE": [-0.2, 0.69, 7.2, 8.2, 9.0], "bonds_at_the_saddle": "C–H 1.59 Å", "log10_prefactor": 14.3}, {"step": "Al(CH3)* + H* → Al* + CH4*", "times": "4/3", "note": "Its top isn't a converged saddle, but is held where a learned potential's was.", "rev-vdW-DF2": [0.69, 1.31, -2.2, 0.1, 1.7], "r²SCAN+rVV10": [0.83, 1.38, -3.0, -0.5, 1.2], "optB88-vdW": [0.66, 1.45, -3.7, -1.2, 0.6], "RPBE": [0.66, 1.79, -7.3, -4.1, -1.9], "log10_prefactor": 11.6}, {"step": "2 CH2* → C2H4*", "rev-vdW-DF2": [0.08, 0.96, 0.5, 2.4, 3.7], "r²SCAN+rVV10": [0.2, 1.12, -1.2, 1.0, 2.5], "optB88-vdW": [0.05, 0.94, 0.7, 2.6, 3.8], "RPBE": [0.06, 0.99, 0.2, 2.1, 3.5], "bonds_at_the_saddle": "C–C 2.14 Å", "log10_prefactor": 10.8}, {"step": "C2H4* → C2H4(g)", "rev-vdW-DF2": [1.79, 1.79, -2.3, 1.1, 3.4], "r²SCAN+rVV10": [2.04, 2.04, -4.9, -1.0, 1.6], "optB88-vdW": [1.66, 1.66, -0.9, 2.2, 4.4], "RPBE": [0.95, 0.95, 6.7, 8.5, 9.7], "log10_prefactor": 16.9}, {"step": "CH3* + H* → CH4*", "times": "2/3", "rev-vdW-DF2": [0.81, 1.49, -2.4, 0.4, 2.4], "r²SCAN+rVV10": [0.96, 1.61, -3.6, -0.6, 1.6], "optB88-vdW": [0.68, 1.48, -2.3, 0.5, 2.5], "RPBE": [0.33, 1.39, -1.3, 1.3, 3.2], "bonds_at_the_saddle": "C–H 1.37 Å", "log10_prefactor": 13.6}, {"step": "CH4* → CH4(g)", "times": "2", "rev-vdW-DF2": [0.12, 0.12, 11.2, 11.2, 11.2], "r²SCAN+rVV10": [0.16, 0.16, 10.8, 10.9, 10.9], "optB88-vdW": [0.16, 0.16, 10.8, 10.9, 11.0], "RPBE": [-0.08, 0.0, 13.0, 13.0, 12.7], "log10_prefactor": 12.3}, {"step": "Al* + Br* → AlBr*", "times": "4/3", "rev-vdW-DF2": [0.55, 0.57, 6.7, 7.7, 8.5], "r²SCAN+rVV10": [0.56, 0.66, 5.7, 7.0, 7.8], "optB88-vdW": [0.49, 0.57, 6.7, 7.7, 8.5], "RPBE": [0.11, 0.55, 6.9, 7.9, 8.6], "bonds_at_the_saddle": "Al–Br 2.85 Å", "log10_prefactor": 12.7}, {"step": "AlBr* + 2 Br* → AlBr3(g)", "times": "4/3", "note": "No minimum was found for AlBr3*, whose pieces stand for it.", "rev-vdW-DF2": [4.1, 4.1, -26.0, -18.5, -13.3], "r²SCAN+rVV10": [4.44, 4.44, -29.6, -21.5, -15.9], "optB88-vdW": [4.02, 4.02, -25.1, -17.8, -12.8], "RPBE": [2.9, 2.9, -13.2, -8.0, -4.4], "log10_prefactor": 17.5}]}]}, "competing_reactions": {"fastest_steps_of_each_reactant_and_ligand": {"MoBr4*": [{"step": "MoBr4* → MoBr2* + 2 Br*, with no saddle by assumption", "values": "as above"}, {"step": "MoBr4* → MoBr* + 3 Br*", "note": "Its top isn't a converged saddle, but is held where a learned potential's was. In DFT further bonds parted beyond its top. No minimum was found for MoBr3*, whose pieces stand for it.", "rev-vdW-DF2": [-0.85, 0.0, 12.1, 12.1, 12.1], "r²SCAN+rVV10": [-0.84, 0.0, 12.2, 12.1, 12.1], "optB88-vdW": [-0.86, 0.0, 12.1, 12.1, 12.1], "RPBE": [-1.09, 0.0, 12.1, 12.1, 12.1], "log10_prefactor": 12.1}, {"step": "MoBr4* + Al(CH3)3* → Al(CH3)3Br* + MoBr* + 2 Br*", "note": "Its top isn't a converged saddle, but is held where a learned potential's was. No minimum was found for MoBr3*, whose pieces stand for it.", "rev-vdW-DF2": [0.39, 0.39, 9.7, 10.3, 10.7], "r²SCAN+rVV10": [0.57, 0.57, 8.6, 9.8, 10.4], "optB88-vdW": [0.23, 0.23, 10.1, 10.6, 11.0], "RPBE": [-0.34, 0.46, 7.6, 8.6, 9.2], "log10_prefactor": 13.8}, {"step": "MoBr4* → MoBr4(g)", "rev-vdW-DF2": [6.38, 6.38, -49.0, -37.4, -29.2], "r²SCAN+rVV10": [6.63, 6.63, -51.6, -39.5, -31.0], "optB88-vdW": [6.23, 6.23, -47.4, -36.1, -28.1], "RPBE": [4.08, 4.08, -24.5, -17.1, -12.0], "log10_prefactor": 18.7}], "Al(CH3)3*": [{"step": "Al(CH3)3* → Al(CH3)2* + CH3*", "values": "as above"}, {"step": "MoBr4* + Al(CH3)3* → Al(CH3)3Br* + MoBr* + 2 Br*", "values": "as above"}, {"step": "Al(CH3)3* → Al(CH3)3(g)", "rev-vdW-DF2": [1.86, 1.86, -0.5, 2.9, 5.3], "r²SCAN+rVV10": [2.17, 2.17, -3.8, 0.2, 3.0], "optB88-vdW": [1.77, 1.77, 0.4, 3.7, 6.0], "RPBE": [0.57, 0.57, 13.0, 13.1, 13.1], "log10_prefactor": 19.3}], "CH3*": [{"step": "CH3* → CH2* + H*", "values": "as above"}, {"step": "CH3* → CH3(g)", "rev-vdW-DF2": [2.68, 2.68, -11.1, -6.3, -2.9], "r²SCAN+rVV10": [2.65, 2.65, -10.8, -6.0, -2.7], "optB88-vdW": [2.58, 2.58, -10.0, -5.3, -2.1], "RPBE": [2.04, 2.04, -4.3, -0.7, 1.9], "log10_prefactor": 17.3}]}, "the_precursor_alone": {"about": "One dose and purge of the precursor on the clean face at 400 °C, in rev-vdW-DF2's simulation.", "gases_given_off_less_taken_up_per_nm2": {"MoBr4(g)": -1.8, "Br2(g)": 0.088}, "left_on_each_nm2": {"Br*": 7.2}, "one_of_its_routes": "MoBr4(g) → Mo(s) + 4 Br*", "steps": [{"step": "MoBr4(g) → MoBr4*", "values": "as above"}, {"step": "MoBr4* → MoBr2* + 2 Br*, with no saddle by assumption", "values": "as above"}, {"step": "MoBr2* → MoBr* + Br*", "values": "as above"}, {"step": "MoBr* → Mo* + Br*", "values": "as above"}, {"step": "Mo* → Mo(s)", "values": "as above"}]}, "by_thermodynamics": {"about": "Each reactant's most favourable overall reaction by itself or with the film, whatever its rate, among the calculated solids and this network's gases, by rev-vdW-DF2's free energy at 300 °C.", "MoBr4": {"reaction": "Mo(s) + MoBr4(g) → 2 MoBr2(s)", "electronic energy, and free energy at 200, 300 and 400 °C with each gas at 1 bar, in eV": {"rev-vdW-DF2": [-2.62, -1.41, -1.17, -0.94], "r²SCAN+rVV10": [-2.61, -1.39, -1.16, -0.92], "optB88-vdW": [-2.76, -1.55, -1.31, -1.08], "RPBE": [-1.09, 0.12, 0.36, 0.59]}, "agreement": "The functionals disagree on the sign at 300 °C, where they differ by up to 1.67 eV, or 167% of its mean size."}, "Al(CH3)3": {"reaction": "9 Mo(s) + Al(CH3)3(g) → Mo3Al(s) + 3 Mo2C(s) + 9/2 H2(g)", "electronic energy, and free energy at 200, 300 and 400 °C with each gas at 1 bar, in eV": {"rev-vdW-DF2": [-1.52, -3.78, -4.08, -4.39], "r²SCAN+rVV10": [-1.05, -3.31, -3.6, -3.91], "optB88-vdW": [-1.21, -3.47, -3.77, -4.08], "RPBE": [-0.38, -2.64, -2.94, -3.25]}, "agreement": "The functionals agree on the sign at 300 °C, where they differ by up to 1.14 eV, or 32% of its mean size."}}, "decomposition_in_the_gas": {"method": "Single points in Gaussian bases in our DFT code, on PBE0-D3(BJ) structures, for the single steps that a search with the learned potential OrbMol-v2 found likeliest. Saddles have transition-state theory's rates, and bonds that break without one a ceiling, from rejoining at every collision. The rates are for 10 Pa of the vapour in 100 Pa of N2, and are forward ones alone, so less is lost where the products rejoin. Surfaces, chains and routes of several steps aren't counted, and can be far faster. Against 5 measured rates of silanes' and aluminium alkyls' eliminations at high pressure, the rates were off by a mean factor of 18.1 in ωB97M-V, 19.8 in PBE0-D3(BJ) and 86.0 in r²SCAN-D4. As free-energy barriers, in ωB97M-V, 8 differences between them of over 0.2 eV (0.68 on average) were 29% off, and 100% had the right sign. So ωB97M-V missed our pass mark (tenfold, with differences under 50% off and 85% right in sign). No transition metal's rate was checked, nor the slowing at low pressure. These rates aren't in the simulation.", "MoBr4": {"fastest_at_400_°C": "MoBr4 → MoBr3 + Br", "log10 of a ceiling on the calculated channels' forward rate per second at 200, 300 and 400 °C": {"ωB97M-V": [-12.1, -7.7, -4.7], "PBE0-D3(BJ)": [-14.4, -9.6, -6.3], "r²SCAN-D4": [-16.7, -11.4, -7.8], "ωB97M(2)": [-14.8, -9.8, -6.5], "CCSD(T)": [-13.7, -9.0, -5.8]}}, "Al(CH3)3": {"fastest_at_400_°C": "Al(CH3)3 → Al(CH3)2 + CH3", "log10 of a ceiling on the calculated channels' forward rate per second at 200, 300 and 400 °C": {"ωB97M-V": [-21.6, -14.8, -9.9], "PBE0-D3(BJ)": [-18.9, -12.6, -8.1], "r²SCAN-D4": [-17.6, -11.4, -7.1], "ωB97M(2)": [-21.1, -14.3, -9.6], "CCSD(T)": [-20.3, -13.7, -9.0]}}}}, "simulated_growth": {"about": "Simulated every 25 °C. Growth is the metal's atoms a nm² in the last cycle, and counts from 0.15. It's unlimited, as in chemical vapour deposition, if it's over 30 or if a dose of the precursor by itself still deposits over a quarter as much after 200 to 1,900 s of it, on the shared steps, which lack any traps or routes that this cycle's add. That deposit may then still be changing, by tenfold or more. What one reactant deposits otherwise is named at about that share, and etching is a net loss of the metal. Such rates assume an endless supply of gas. Self-limited growth needn't be saturated, since the cycle may clear the residues that stop a reactant by itself. A window is where growth is self-limited, the metal's share of the deposit is within 9 at.% of the film's, the precursor doesn't go on depositing with its residues, and no foreign solid is named. One is named only if it's favoured at the end of every dose (in unlimited growth, of the precursor's), among the elements and the incomplete set of compounds, nearly all binary, that were calculated. The face also has to hold over one atom a nm² of each of its foreign elements, even if only in whole ligands, so a solid may be favoured within a window too. Of several, the one that gains most for each of its atoms is named, though another may be more stable. All four functionals put every checked deposition from a halide, a carbonyl or RuO4 too far uphill, by about half of its enthalpy's mean size, so a lack of growth, or etching, may be false even where they agree.", "rev-vdW-DF2": {"outcomes": {"50 to 650 °C": "no growth of Mo, with solid C favoured"}, "°C": [100, 150, 200, 250, 300, 350, 400], "Mo in a cycle": [0, 0, 0, 0, 0, 0, 0], "Mo from the precursor alone": [0, 0, 0, 0, 0, 0.02, 0.054], "at_400_°C_where_the_cycles_give_no_growth": {"left_on_each_nm2": {"C2*": 6.7, "Al(CH3)Br*": 3.8, "Al*": 1.4, "C*": 0.85}}}, "r²SCAN+rVV10": {"outcomes": {"50 to 650 °C": "no growth of Mo, with solid C favoured"}, "°C": [100, 150, 200, 250, 300, 350, 400], "Mo in a cycle": [0, 0, 0, 0, 0, 0, 0], "Mo from the precursor alone": [0, 0, 0, 0, 0, 0, 0], "at_400_°C_where_the_cycles_give_no_growth": {"left_on_each_nm2": {"C2*": 7.0, "Al(CH3)Br*": 3.9, "Al*": 1.9, "C*": 0.39}}}, "optB88-vdW": {"outcomes": {"50 to 650 °C": "no growth of Mo, with solid C favoured"}, "°C": [100, 150, 200, 250, 300, 350, 400], "Mo in a cycle": [0, 0, 0, 0, 0, 0, 0], "Mo from the precursor alone": [0, 0, 0, 0, 0, 0.0088, 0.022], "at_400_°C_where_the_cycles_give_no_growth": {"left_on_each_nm2": {"C2*": 6.6, "Al(CH3)Br*": 3.3, "Al*": 1.8, "Al(CH3)*": 1.5}}}, "RPBE": {"outcomes": {"50 to 650 °C": "no growth of Mo, with solid C favoured"}, "°C": [100, 150, 200, 250, 300, 350, 400], "Mo in a cycle": [0, 0, 0, 0, 0, 0, 0], "Mo from the precursor alone": [0, 0, 0, 0, 0, -0.1, -1.0], "at_400_°C_where_the_cycles_give_no_growth": {"left_on_each_nm2": {"C2*": 6.9, "Al*": 4.6, "Al(CH3)*": 1.8, "C*": 0.56}}}, "rev-vdW-DF2, if every adsorbate crowds every other": {"50 to 125 °C": "no growth of Mo, with solid MoBr2 favoured", "150 to 425 °C": "no growth of Mo", "450 to 475 °C": "unlimited growth", "500 to 650 °C": "unlimited growth, with solid C favoured"}, "rev-vdW-DF2, if a metal atom can join or leave the film with one halogen, as at a kink": {"50 to 650 °C": "no growth of Mo, with solid C favoured"}}, "one_simulated_cycle": {"about": "Cycle 100 of rev-vdW-DF2's simulation at 400 °C, on each nm². Only the largest amounts are given.", "doses": [{"dose": "MoBr4", "gases_given_off_less_taken_up": {}, "left_after_its_purge": {"C2*": 6.7, "Al(CH3)Br*": 3.8, "Al*": 1.4, "C*": 0.85, "Al(CH3)*": 0.48}}, {"dose": "Al(CH3)3", "gases_given_off_less_taken_up": {}, "left_after_its_purge": {"C2*": 6.7, "Al(CH3)Br*": 3.8, "Al*": 1.4, "C*": 0.85, "Al(CH3)*": 0.49}}]}, "simulated_window_up_to_400_°C": {"rev-vdW-DF2": "none", "r²SCAN+rVV10": "none", "optB88-vdW": "none", "RPBE": "none", "agreement": "No functional has one.", "rev-vdW-DF2, if every adsorbate crowds every other": "none", "rev-vdW-DF2, if the steps whose tops weren't found have no barrier": "none", "rev-vdW-DF2, if a metal atom can join or leave the film with one halogen, as at a kink": "none"}}